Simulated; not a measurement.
{"formula": "K11LiMn4O16", "space_group": "I-42m", "property": "electronic permittivity and Born charges", "method": {"name": "HSE06 perturbation theory, with the ions held, on the structure from r²SCAN+U (U = 1.7 eV on Mn), in its magnetic order and averaged over that order's domains", "program": "dft", "known_error": "In our tests of HSE06 on 15 magnetic insulators, beside four in which it gave no value or didn't finish, the electronic permittivity was typically 6% from the measured one, and no crystal's mean error was much over 10%, except in two compounds of Eu, whose values were 20 and 51% too high."}, "notes": ["The indices and the reflectance, at normal incidence, hold well below the gap and above the vibrations, and the polarisability is by Clausius and Mossotti's relation. A single permittivity is a mean over directions, and the single index and the reflectance follow from the mean electronic permittivity. The principal indices are listed lowest first, and the birefringence is their spread.", "Tensors have x along a and y in the plane of a and b, and a Born tensor is that of the atom at its site's listed position, with a row for each direction of the field. An element's sites are numbered in the structure's order.", "The remaining notes are on the crystal's structure and ground state.", "In our tests on oxides, the gap in r²SCAN with a U missed measured ones by 0.5 eV on average, and was about as often too wide as too narrow.", "r²SCAN+U can choose the wrong magnetic order, or give one to a crystal that really has none."], "caution": "Some of these results are doubtful; see the notes after them.", "values": {"electronic_permittivity": 2.76, "refractive_index": 1.66, "principal_refractive_indices": [1.659, 1.661, 1.661], "birefringence": 0.002, "reflectance_below_the_gap": 0.062, "electronic_polarisability_Å3_per_formula_unit": 47.0, "electronic_permittivity_tensor": [[2.76, 0, 0], [0, 2.76, 0], [0, 0, 2.75]], "born_charges_e": [{"site": "K1", "mean": 1.14, "tensor": [[1.02, 0, 0], [0, 1.02, 0], [0, 0, 1.4]]}, {"site": "K2", "mean": 1.19, "tensor": [[0.92, 0, 0], [0, 1.29, 0], [0, 0, 1.37]]}, {"site": "K3", "mean": 1.14, "tensor": [[1.16, -0.04, 0], [0.04, 1.16, 0], [0, 0, 1.1]]}, {"site": "K4", "mean": 1.12, "tensor": [[1.14, 0.09, 0], [0.09, 1.14, 0], [0, 0, 1.07]]}, {"site": "K5", "mean": 1.32, "tensor": [[1.4, 0.04, 0.02], [0.04, 1.4, 0.02], [-0.08, -0.08, 1.16]]}, {"site": "Li", "mean": 1.45, "tensor": [[1.44, 0, 0], [0, 1.44, 0], [0, 0, 1.48]]}, {"site": "Mn", "mean": 3.01, "tensor": [[3.01, 0.1, -0.03], [0.1, 3.01, -0.03], [-0.17, -0.17, 3.02]]}, {"site": "O1", "mean": -1.8, "tensor": [[-1.72, -0.57, -0.68], [-0.57, -1.72, -0.68], [-0.76, -0.76, -1.94]]}, {"site": "O2", "mean": -1.61, "tensor": [[-1.17, -0.08, 0.51], [-0.08, -1.17, 0.51], [0.37, 0.37, -2.51]]}, {"site": "O3", "mean": -1.65, "tensor": [[-2.7, 0.34, -0.23], [0.25, -1.14, 0.05], [-0.17, 0.08, -1.11]]}]}, "structure": {"cell": {"a": 7.876, "c": 17.187}, "sites": [["K", "2a", 0, 0, 0], ["K", "4c", 0, 0.5, 0], ["K", "4d", 0, 0.5, 0.25], ["K", "4e", 0, 0, 0.2123], ["K", "8i", 0.197, 0.197, 0.3776], ["Li", "2b", 0, 0, 0.5], ["Mn", "8i", 0.2415, 0.2415, 0.1254], ["O", "8i", 0.1428, 0.1428, 0.5612], ["O", "8i", 0.21, 0.21, 0.7189], ["O", "16j", 0.0315, 0.2769, 0.1129]], "relaxed_in": "r²SCAN+U (U = 1.7 eV on Mn)", "starting_structure": "a measured one from the Crystallography Open Database"}, "ground_state": {"method": "r²SCAN+U", "program": "dft", "energy_above_hull_meV_per_atom": 7, "magnetic_order": "antiferromagnetic", "kind_of_order_is_decided_in_this_method": false}, "notes_on_the_results": {"notes": ["The structure's stability wasn't tested in HSE06. In r²SCAN+U a vibration at Γ is imaginary, at 30i cm⁻¹.", "The remaining notes are on the crystal's structure and ground state.", "The magnetic order is undecided, since the lowest states are too close to rank with confidence.", "The gap depends on the order: in r²SCAN+U and on the same k-points, another state, with a net moment of 4.0 μB per formula unit, has a gap that is 0.13 eV narrower."]}, "run_times": {"this_property": ["HSE06 single point (32 atoms, 9 k-points, spin-polarised): 8.4 min on 16 vCPUs (Intel Xeon).", "HSE06 DFPT permittivity and Born charges with their ground state (32 atoms, 9 k-points, further k-points of its own for the field's response, spin-polarised): 14 min on 32 vCPUs (Intel Xeon).", "Together these used 9.8 vCPU-hours."]}}